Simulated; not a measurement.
{"formula": "Ca2Au3As", "space_group": "Fmmm", "property": "Mössbauer parameters", "of": {"nucleus": "197Au"}, "method": {"name": "r²SCAN", "program": "dft", "known_error": "Those of linear gold(I) were 11 to 38% too small, and those of square-planar gold(III) up to 1.9 mm/s off, most of all where the measured one is near zero."}, "notes": ["Spin–orbit coupling is left out, which can move the gradients at and beside Au. In our tests it moved some heavy elements' by next to nothing, and Bi's in Bi₂Se₃ by over half.", "The line was fitted to shifts from −1.47 to +2.45 mm/s, so one outside that range may be further off."], "structure": {"cell": {"a": 7.517, "b": 9.129, "c": 15.791}, "sites": [["Ca", "8f", 0.25, 0.25, 0.25], ["Ca", "8g", 0.2371, 0, 0], ["Au", "8i", 0, 0, 0.1722], ["Au", "16m", 0, 0.2436, 0.4143], ["As", "8i", 0, 0, 0.3357]], "relaxed_in": "r²SCAN", "starting_structure": "a calculated one from the Alexandria database"}, "values": {"sites": {"Au1": {"isomer_shift_mm_per_s": null, "quadrupole_splitting_mm_per_s": 3.54, "Vzz_1e21_V_per_m2": 32.2, "asymmetry": 0.47, "Vzz_axis": "along a"}, "Au2": {"isomer_shift_mm_per_s": null, "quadrupole_splitting_mm_per_s": 4.07, "Vzz_1e21_V_per_m2": 37.1, "asymmetry": 0.47, "Vzz_axis": "along a"}}}, "ground_state": {"method": "r²SCAN", "program": "dft", "energy_above_hull_meV_per_atom": 36, "magnetic_order": "none"}, "notes_on_the_results": {"notes": ["The parameters are for atoms at rest. Velocities are for the γ ray of 77.3 keV. The splitting has the sign of eQVzz, for the ground level's tabulated quadrupole moment Q of +547 mb (Stone, IAEA, INDC(NDS)-0833, 2021). A site's number counts its element's sites in the structure's order.", "At Au1 the isomer shift comes out as +4.41 mm/s.", "At Au2 the isomer shift comes out as +4.43 mm/s.", "By Löwdin's projections in the DFT code, Au1's d orbitals hold 9.70 electrons, and dxy + dx²−y² − (dxz + dyz)/2 − dz² is −0.06, with z along the axis of Vzz; Au2's d orbitals hold 9.70 electrons, and dxy + dx²−y² − (dxz + dyz)/2 − dz² is −0.05, with z along the axis of Vzz. These counts move charge from anions to cations, so they compare only between sites with like neighbours, and to about 0.03 electron. A positive imbalance makes Vzz more positive, but uneven p orbitals, which aren't counted, often outweigh it.", "The isomer shift is against a source in Pt, from the density at the nucleus by a straight line that is fitted to the measured shifts of 12 sites. It misses those by nearly a fifth of their range, so the shift isn't given as a value."]}, "run_times": {"this_property": ["r²SCAN single point with electric field gradients (12 atoms, 720 k-points): 97 s on 4 vCPUs (Intel Xeon).", "r²SCAN single point with electric field gradients on a coarser k-mesh as a check (12 atoms, 320 k-points): 57 s on 4 vCPUs (Intel Xeon).", "r²SCAN single point (12 atoms, 320 k-points): 49 s on 4 vCPUs (AMD EPYC).", "Together these used 14 vCPU-minutes."]}}